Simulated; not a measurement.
{"material": "Pm-3m YPd₃(100) on P6/mmm NbAu₂(11-20)", "family": "joints between two conductors", "design": {"substrate": "NbAu2", "film": "YPd3", "fit": 1}, "method": "One abrupt interface between two stoichiometric slabs in vacuum, at 0 K, with the film strained to the substrate. Indices are on the axes of each space group's standard setting. Each crystal was relaxed beforehand in r²SCAN+rVV10 in VASP. The learned potential PET-MAD ranked its faces and endings, and with D3 chose the arrangement, and but for magnetic metals and some other magnets set the film's thinning and inner displacements and each slab's far face, which DFT holds as they are. r²SCAN+rVV10 in our DFT code (PAW, 480 eV, dipole correction) relaxed up to 6 Å on each side of the interface, and the same atoms of each slab alone, for up to three pairs of endings. The values are those of the pair with the highest work of separation less the cost of its two cuts, which is the potential's less what the bare slabs gain in DFT.", "check_against_measurements": {"summary": "The works were compared with published values for 30 pairs. The 6 pairs of solid elements, whose values rest on estimated surface energies, were 0.27 J/m² off (root mean square), but the 24 of a metal on a carbide, nitride or boride, mostly measured as liquid drops and then raised by 28% (the median by which the solid metals' calculated surface energies exceed their liquids' measured surface tensions), were 1.3 J/m² too high on average, and their differences hardly beat predicting none (1.15 against 1.26 J/m²). The work functions of 41 faces, nearly all of elements, were 0.31 eV off, and 0.11 eV too low on average. Works between other compounds, and the distance, are unchecked. About a fifth of the library was added after this comparison: most of its magnets, ordered alloys and semimetals, every crystal of over 24 atoms, and those with Pr, Nd or a noble gas.", "properties": {"work of separation": {"bar": "missed, with an error in a change of 1.18 J/m², against a bar of 0.45 and 1.44 for predicting no change", "least_change_taken_as_resolved": "1.45 J/m²"}, "contact potential": {"bar": "missed, with an error in a change of 0.41 eV, against a bar of 0.30 and 0.82 for predicting no change", "least_change_taken_as_resolved": "0.45 eV"}}}, "warnings": ["Nothing tests how far the two crystals would react in time, or whether this interface could be grown. Other faces, endings or oxygen contents can give very different values."], "substrate": {"formula": "NbAu2", "space_group": "P6/mmm", "lattice_lengths_A": [4.65, 4.65, 2.733], "face": "(11-20)", "cells_in_the_ending": 1, "outer_planes_before_relaxing": "NbAu₂, NbAu₂ at 2.3 Å", "on_the_relaxed_bare_face": "each element's outermost atom lies at a depth of 0.0 Å for Au and 0.3 Å for Nb", "bare_work_function_eV": 5.14}, "film": {"formula": "YPd3", "space_group": "Pm-3m", "lattice_lengths_A": [4.083, 4.083, 4.083], "face": "(100)", "cells_in_the_ending": 1, "outer_planes_before_relaxing": "Pd₂, YPd at 2.0 Å", "on_the_relaxed_bare_face": "each element's outermost atom lies at a depth of 0.0 Å for Pd and 2.0 Å for Y", "note": "The lattice lengths are the unstrained crystal's, and the bare levels the strained film's.", "bare_work_function_eV": 4.85}, "fit": "4 cells of YPd₃(100) on 3 of NbAu₂(11-20), with [001] along [1-100], in 66.1 Å² and 93 atoms; the film is strained by +0.4% and −1.4% in the plane and +0.5% along its normal", "values": {"work_of_separation_J_per_m2": 3.42, "shortest_distance_across_A": 2.58, "contact_potential_eV": -0.29}, "standard_errors": {}, "definitions": {"work_of_separation_J_per_m2": "The energy to part the interface into two relaxed slabs, with the film still strained.", "shortest_distance_across_A": "The shortest distance between an atom of the substrate and one of the film.", "contact_potential_eV": "The film's work function less the substrate's, on the bare faces that join."}, "search": ["the learned potential PET-MAD, with D3's dispersion, relaxed 32 placings of 2 pairs of endings, and has a work of separation of 3.64 J/m² for this one", "NbAu₂ ends, before relaxing and in one cell of its face, in NbAu₂, NbAu₂ at 2.3 Å", "YPd₃ ends, before relaxing and in one cell of its face, in Pd₂, YPd at 2.0 Å"], "other_endings": ["in the same DFT with YPd₃ ending in YPd, Pd₂ at 2.0 Å, which ranks 0.25 J/m² behind: contact potential −1.44 eV and work of separation 3.16 J/m², with a bare work function of 3.70 eV for YPd₃ and Pd–Nb nearest across (its joined cell's furthest atom, of Au, moved 0.24 Å)"], "bonding": "shortest distance across 2.58 Å (Pd–Nb, the film's atom first); contacts within 1.17 times their covalent radii and 0.7 Å of both atoms' shortest: Pd–Nb 13.6 per nm² at 2.58–3.07 Å, Pd–Au 24.2 per nm² at 2.58–3.16 Å", "structure": {"cell_A": [[0.0, 8.055, 0.0], [-8.2, 0.0, 0.0], [0.0, 0.0, 35.84]], "symbols": "Nb Au Au Nb Au Au Nb Au Au Nb Au Au Nb Au Au Nb Au Au Nb Au Au Nb Au Au Nb Au Au Nb Au Au Nb Au Au Nb Au Au Nb Au Au Nb Au Au Nb Au Au Y Pd Pd Pd Y Pd Pd Pd Y Pd Pd Pd Y Pd Pd Pd Y Pd Pd Pd Y Pd Pd Pd Y Pd Pd Pd Y Pd Pd Pd Y Pd Pd Pd Y Pd Pd Pd Y Pd Pd Pd Y Pd Pd Pd", "substrate_atoms": 45, "positions_from_the_learned_potential_A": [[-5.47, 0.0, 7.24], [-4.1, 5.47, 6.91], [-4.1, 2.59, 6.9], [-5.47, 4.03, 9.27], [-4.1, 1.36, 9.38], [-4.1, 6.7, 9.38], [-5.47, 8.05, 11.67], [-4.1, 5.37, 11.67], [-4.1, 2.68, 11.67], [-5.46, 4.04, 13.98], [-4.1, 1.37, 14.01], [-4.1, 6.73, 13.97], [-5.51, 0.0, 16.21], [-4.12, 5.4, 16.33], [-4.13, 2.59, 16.44], [-2.73, 0.0, 7.24], [-1.37, 5.47, 6.91], [-1.36, 2.59, 6.9], [-2.74, 4.03, 9.27], [-1.37, 1.36, 9.38], [-1.37, 6.7, 9.38], [-2.73, 8.05, 11.67], [-1.37, 5.37, 11.67], [-1.37, 2.68, 11.67], [-2.74, 4.03, 14.03], [-1.37, 1.38, 14.02], [-1.37, 6.73, 13.97], [-2.75, 8.01, 16.25], [-1.38, 5.41, 16.33], [-1.33, 2.59, 16.46], [-8.2, 0.0, 7.24], [-6.83, 5.47, 6.91], [-6.83, 2.59, 6.9], [-0.0, 4.03, 9.27], [-6.83, 1.36, 9.38], [-6.84, 6.7, 9.38], [0.0, 8.05, 11.67], [-6.83, 5.37, 11.67], [-6.83, 2.68, 11.67], [-0.01, 4.04, 13.98], [-6.84, 1.32, 13.94], [-6.84, 6.69, 13.97], [-8.17, 0.01, 16.21], [-6.85, 5.43, 16.35], [-6.83, 2.77, 16.2], [-0.71, 6.4, 28.94], [-6.86, 0.36, 28.69], [-0.71, 0.36, 26.84], [-6.86, 6.4, 26.83], [-0.71, 6.4, 24.76], [-6.86, 0.36, 24.76], [-0.72, 0.35, 22.73], [-6.86, 6.38, 22.74], [-0.71, 6.37, 20.57], [-6.86, 0.31, 20.87], [-1.23, 0.39, 18.47], [-6.86, 6.92, 18.54], [-0.71, 2.37, 28.94], [-6.86, 4.38, 28.69], [-0.71, 4.39, 26.84], [-6.86, 2.37, 26.83], [-0.71, 2.37, 24.76], [-6.86, 4.39, 24.76], [-0.71, 4.39, 22.73], [-6.86, 2.38, 22.74], [-0.66, 2.38, 20.62], [-6.86, 4.41, 20.77], [-0.22, 4.27, 18.51], [-6.87, 1.6, 18.51], [-4.81, 6.4, 28.94], [-2.76, 0.36, 28.69], [-4.81, 0.36, 26.84], [-2.76, 6.4, 26.83], [-4.81, 6.4, 24.76], [-2.76, 0.36, 24.76], [-4.8, 0.35, 22.73], [-2.76, 6.41, 22.73], [-4.81, 6.37, 20.56], [-2.76, 0.36, 20.8], [-4.29, 0.4, 18.47], [-2.76, 6.15, 18.6], [-4.81, 2.37, 28.94], [-2.76, 4.38, 28.69], [-4.81, 4.39, 26.84], [-2.76, 2.37, 26.83], [-4.81, 2.37, 24.76], [-2.76, 4.39, 24.76], [-4.81, 4.39, 22.73], [-2.76, 2.37, 22.72], [-4.86, 2.38, 20.61], [-2.76, 4.42, 20.83], [-5.28, 4.26, 18.51], [-2.76, 2.74, 18.77]], "relaxed_positions_A": [[-5.47, 0.0, 7.24], [-4.1, 5.47, 6.91], [-4.1, 2.59, 6.9], [-5.47, 4.03, 9.27], [-4.1, 1.36, 9.38], [-4.1, 6.7, 9.38], [-5.47, 8.05, 11.67], [-4.1, 5.37, 11.67], [-4.1, 2.68, 11.67], [-5.46, 4.04, 13.97], [-4.1, 1.37, 14.01], [-4.1, 6.72, 13.98], [-5.55, 0.01, 16.23], [-4.11, 5.42, 16.34], [-4.13, 2.6, 16.44], [-2.73, 0.0, 7.24], [-1.37, 5.47, 6.91], [-1.36, 2.59, 6.9], [-2.74, 4.03, 9.27], [-1.37, 1.36, 9.38], [-1.37, 6.7, 9.38], [-2.73, 8.05, 11.67], [-1.37, 5.37, 11.67], [-1.37, 2.68, 11.67], [-2.74, 4.03, 14.14], [-1.37, 1.37, 14.02], [-1.37, 6.73, 13.98], [-2.74, 8.01, 16.33], [-1.37, 5.42, 16.34], [-1.34, 2.6, 16.44], [-8.2, 0.0, 7.24], [-6.83, 5.47, 6.91], [-6.83, 2.59, 6.9], [-0.0, 4.03, 9.27], [-6.83, 1.36, 9.38], [-6.84, 6.7, 9.38], [0.0, 8.05, 11.67], [-6.83, 5.37, 11.67], [-6.83, 2.68, 11.67], [-0.01, 4.04, 13.98], [-6.84, 1.33, 13.94], [-6.84, 6.72, 13.94], [-8.12, 0.01, 16.25], [-6.84, 5.43, 16.27], [-6.84, 2.76, 16.18], [-0.7, 6.4, 28.92], [-6.85, 0.35, 28.68], [-0.7, 0.35, 26.83], [-6.85, 6.39, 26.82], [-0.7, 6.39, 24.74], [-6.85, 0.35, 24.75], [-0.71, 0.35, 22.71], [-6.85, 6.38, 22.73], [-0.69, 6.36, 20.58], [-6.85, 0.31, 20.83], [-1.16, 0.39, 18.47], [-6.85, 6.84, 18.53], [-0.7, 2.37, 28.92], [-6.85, 4.38, 28.68], [-0.7, 4.38, 26.83], [-6.85, 2.37, 26.82], [-0.7, 2.37, 24.74], [-6.85, 4.38, 24.75], [-0.71, 4.38, 22.71], [-6.85, 2.37, 22.73], [-0.65, 2.38, 20.62], [-6.85, 4.4, 20.77], [-0.17, 4.26, 18.49], [-6.86, 1.62, 18.49], [-4.8, 6.4, 28.92], [-2.75, 0.35, 28.68], [-4.8, 0.35, 26.83], [-2.75, 6.39, 26.82], [-4.8, 6.39, 24.74], [-2.75, 0.35, 24.75], [-4.79, 0.35, 22.71], [-2.75, 6.41, 22.71], [-4.81, 6.36, 20.59], [-2.75, 0.36, 20.76], [-4.34, 0.4, 18.48], [-2.75, 6.22, 18.58], [-4.8, 2.37, 28.92], [-2.75, 4.38, 28.68], [-4.8, 4.38, 26.83], [-2.75, 2.37, 26.82], [-4.8, 2.37, 24.74], [-2.75, 4.38, 24.75], [-4.8, 4.38, 22.71], [-2.75, 2.37, 22.7], [-4.85, 2.38, 20.62], [-2.75, 4.41, 20.77], [-5.32, 4.26, 18.49], [-2.75, 2.69, 18.77]], "largest_force_eV_per_A": 0.043}, "run_times": ["structure search with the learned potential PET-MAD and D3 (93 atoms): 276 s on 16 vCPUs (Intel Xeon).", "r²SCAN+rVV10 relaxation of a slab in our DFT code, 5 runs (45 to 93 atoms): 48 to 254 s each on 16 vCPUs (AMD EPYC, Intel Xeon).", "r²SCAN+rVV10 single point of a slab in our DFT code, 5 runs (45 to 93 atoms): 30 to 309 s each on 16 vCPUs (AMD EPYC, Intel Xeon)."]}